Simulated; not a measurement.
{"formula": "BiPd2O4", "space_group": "I4_1/a", "property": "band gap", "method": {"name": "HSE06, without phonons or spin–orbit coupling", "program": "dft", "known_error": "In our tests HSE06 closed several narrow gaps, of up to 0.3 eV, and an optical one of 0.75 eV. A zero can also be false where the real crystal has a lower symmetry."}, "notes": ["The calculation keeps the crystal's symmetry, so it could miss a gap that needs orbitals or charges to order, or atoms to pair."], "values": {"band_gap_eV": 0.0, "band_gap_with_spin_orbit_eV": null}, "structure": {"origin_choice": 2, "cell": {"a": 5.879, "c": 10.078}, "sites": [["Bi", "4a", 0, 0.25, 0.125], ["Pd", "8d", 0, 0, 0.5], ["O", "16f", 0.156, 0.0508, 0.3244]], "relaxed_in": "r²SCAN", "starting_structure": "a calculated one from the Open Quantum Materials Database"}, "ground_state": {"method": "r²SCAN", "program": "dft", "energy_above_hull_meV_per_atom": 0, "band_gap_eV": 0.0, "band_gap_with_spin_orbit_eV": 0.0, "magnetic_order": "none"}, "notes_on_the_results": {"notes": ["HSE06 with spin–orbit coupling wasn't run, since so plain a metal would have no gap with it either."]}, "run_times": {"this_property": ["HSE06 single point with band energies (14 atoms, 5×5×5 k-mesh, bands at 8 k-points): 39 s on 16 vCPUs (AMD EPYC).", "HSE06 single point (14 atoms, 5×5×5 k-mesh): 25 s on 16 vCPUs (AMD EPYC).", "Together these used 17 vCPU-minutes."]}}